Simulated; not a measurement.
{"material": "amorphous Si₀.₉Nb₀.₁O₂.₀₅ on Si", "family": "amorphous insulators on silicon, germanium and other cubic channels", "design": {"channel": "Si", "host": "Si", "guest": "Nb", "share": 0.1, "nitrogen": 0}, "what": "one periodic stack of amorphous Si₀.₉Nb₀.₁O₂.₀₅ and Si(001), with two interfaces", "formula": "Nb4O100Si125", "method": "A stack is periodic, with two abrupt interfaces on Si(001), and has no native oxide, interlayer, hydrogen or fixed charge. The insulator has just enough extra anions to take the electrons of the faces' cut bonds. The insulator was melted and quenched between the faces by the learned potential PET-MAD, with every mass set to 25 u, under restraints that keep the channel whole, its back bonds free of anions, the anions apart and the film unpolarised. Then r²SCAN relaxed it for up to about eight steps at one k-point, with the channel's inner planes held, and lined up the two sides by the potentials at their atoms. The insulator's edges are medians over 6 cells of the glass alone, which PET-MAD quenched and r²SCAN relaxed. They are from PBE0 with 1/ε∞ of exact exchange, in one snapshot of PET-MAD's zero-point and 300 K vibrations. The channel's edges are HSE06's at r²SCAN's lattice, with the valence edge raised as spin–orbit coupling raises r²SCAN's. The code is our DFT code, but for the channel's lattice and spin–orbit shift and the glass's ε∞, which are VASP's.", "check_against_measurements": {"summary": "This method failed its check, against internal photoemission from one group on 12 channels and photoemission from seven groups on silicon. Between channels, a change in the insulator's conduction edge over the channel's valence edge was 0.68 eV off (root mean square), where 0.5 was allowed and predicting no change gives 0.70. A change of insulator was 0.69 eV off for electrons, against 0.64, and 0.87 for holes, against 0.92. Without silica, both were about twice as far off as predicting no change. Against internal photoemission, the conduction edges of insulators other than silica lay 0.5 eV too low on silicon, on average, and 0.5 eV too high on germanium. Barriers for holes were 0.7 eV too high on average, and Al₂O₃'s and HfO₂'s on silicon 0.9 to 2.3 eV too high. Nine of the alloy channels weren't compared, SiGe among them. The channel's gap, which the barrier for electrons subtracts, is unchecked, as are the density, the permittivity and the bonds.", "properties": {}}, "caveats": ["The potential feels no long-range field, and it sets where the ions near the interface end up, and so the interface's dipole. Melting eight pairs again in r²SCAN moved their mean barriers by up to 0.7 eV, and the standard errors leave that out.", "A stack has a gap if r²SCAN gives it over 0.3 eV at its one k-point. The others are averaged in, and the mean is unsound if they are the majority.", "By our own rule, a cell is partly crystallised if its cations' strongest Bragg peak is over half a perfect crystal's. Glassy ones have 0.15 to 0.4 of it, and some lie between.", "The hybrid's gaps of these glasses can miss those of real films by about 2 eV either way. Silica's is 9.9 eV against a measured 8.9 (Afanas'ev and Stesmans, 2000)."], "against_photoemission": "This very pair wasn't compared. In the check's SiO₂ on Si, the insulator's conduction edge over the channel's valence edge is 0.11 eV below the median of 3 series of measurements (whose values span 0.2 eV), and the barrier for holes is 1.13 eV above the median of 5 series of measurements (whose values span 0.5 eV). This design may miss by another amount.", "this_stack": {"electron_barrier_ev": 1.317, "hole_barrier_ev": 6.182, "r2scan_gap_at_one_k_point_ev": 0.039}, "mean_of_all_stacks": {"electron_barrier_ev": 2.1, "hole_barrier_ev": 5.392, "percent_with_a_gap": 60.0}, "partly_crystallised": false, "strongest_bragg_peak_of_the_cations": 0.256, "mean_atom_of_the_channel_faces": {"bonds_to_insulator_anions": 2.062, "bonds_to_insulator_cations": 0.0, "bonds_along_the_face": 0.0, "share_with_under_four_bonds": 0.062}, "largest_force_left_ev_angstrom": 0.1, "quench_ps": 13.8, "structure_from_learned_potential": {"lattice_angstrom": [[10.88, 0.0, 0.0], [0.0, 10.88, 0.0], [0.0, 0.0, 32.033]], "sites_fractional": [["Si", 0.0635, 0.9902, 0.4464], ["Si", 0.224, 0.2243, 0.4272], ["Si", 0.9814, 0.47, 0.4276], ["Si", 0.2672, 0.7531, 0.4288], ["Si", 0.4791, 0.9562, 0.428], ["Si", 0.7786, 0.2577, 0.425], ["Si", 0.5123, 0.5197, 0.4242], ["Si", 0.7129, 0.7185, 0.415], ["Si", 0.1233, 0.3682, 0.3835], ["Si", 0.3732, 0.1146, 0.3877], ["Si", 0.1254, 0.8735, 0.3859], ["Si", 0.3713, 0.6234, 0.3807], ["Si", 0.6235, 0.3669, 0.3858], ["Si", 0.88, 0.1136, 0.3825], ["Si", 0.6122, 0.8682, 0.3771], ["Si", 0.8765, 0.6151, 0.3836], ["Si", 0.9963, 0.2452, 0.3401], ["Si", 0.2479, 0.9981, 0.3415], ["Si", 0.9984, 0.7496, 0.3423], ["Si", 0.2463, 0.4956, 0.3405], ["Si", 0.4963, 0.2444, 0.3429], ["Si", 0.7482, 0.9988, 0.3401], ["Si", 0.4911, 0.7439, 0.3365], ["Si", 0.7472, 0.4932, 0.3407], ["Si", 0.125, 0.125, 0.2972], ["Si", 0.375, 0.375, 0.2972], ["Si", 0.125, 0.625, 0.2972], ["Si", 0.375, 0.875, 0.2972], ["Si", 0.625, 0.125, 0.2972], ["Si", 0.875, 0.375, 0.2972], ["Si", 0.625, 0.625, 0.2972], ["Si", 0.875, 0.875, 0.2972], ["Si", 0.0, 0.0, 0.2547], ["Si", 0.25, 0.25, 0.2547], ["Si", 0.0, 0.5, 0.2547], ["Si", 0.25, 0.75, 0.2547], ["Si", 0.5, 0.0, 0.2547], ["Si", 0.75, 0.25, 0.2547], ["Si", 0.5, 0.5, 0.2547], ["Si", 0.75, 0.75, 0.2547], ["Si", 0.125, 0.375, 0.2123], ["Si", 0.375, 0.125, 0.2123], ["Si", 0.125, 0.875, 0.2123], ["Si", 0.375, 0.625, 0.2123], ["Si", 0.625, 0.375, 0.2123], ["Si", 0.875, 0.125, 0.2123], ["Si", 0.625, 0.875, 0.2123], ["Si", 0.875, 0.625, 0.2123], ["Si", 0.0, 0.25, 0.1698], ["Si", 0.25, 0.0, 0.1698], ["Si", 0.0, 0.75, 0.1698], ["Si", 0.25, 0.5, 0.1698], ["Si", 0.5, 0.25, 0.1698], ["Si", 0.75, 0.0, 0.1698], ["Si", 0.5, 0.75, 0.1698], ["Si", 0.75, 0.5, 0.1698], ["Si", 0.125, 0.125, 0.1274], ["Si", 0.375, 0.375, 0.1274], ["Si", 0.125, 0.625, 0.1274], ["Si", 0.375, 0.875, 0.1274], ["Si", 0.625, 0.125, 0.1274], ["Si", 0.875, 0.375, 0.1274], ["Si", 0.625, 0.625, 0.1274], ["Si", 0.875, 0.875, 0.1274], ["Si", 0.9975, 0.003, 0.0869], ["Si", 0.2507, 0.2543, 0.0834], ["Si", 0.0021, 0.5, 0.0852], ["Si", 0.2556, 0.7436, 0.0857], ["Si", 0.4971, 0.0076, 0.0853], ["Si", 0.7558, 0.2485, 0.0864], ["Si", 0.5001, 0.4976, 0.0846], ["Si", 0.7484, 0.7506, 0.0845], ["Si", 0.1261, 0.38, 0.0406], ["Si", 0.3838, 0.1407, 0.04], ["Si", 0.1295, 0.8791, 0.0491], ["Si", 0.3719, 0.6142, 0.0398], ["Si", 0.6396, 0.3794, 0.0448], ["Si", 0.8859, 0.1316, 0.043], ["Si", 0.6303, 0.888, 0.0447], ["Si", 0.877, 0.6253, 0.0428], ["Si", 0.9933, 0.2668, 0.9988], ["Si", 0.2678, 0.9863, 0.0087], ["Si", 0.0012, 0.763, 0.0089], ["Si", 0.2379, 0.5066, 0.9953], ["Si", 0.5469, 0.2416, 0.0003], ["Si", 0.7402, 0.027, 0.0051], ["Si", 0.4984, 0.8132, 0.9947], ["Si", 0.7859, 0.4737, 0.001], ["Si", 0.8121, 0.5299, 0.9112], ["O", 0.7444, 0.6411, 0.8855], ["O", 0.3319, 0.4221, 0.9684], ["O", 0.31, 0.1299, 0.6866], ["O", 0.9778, 0.3135, 0.6717], ["Si", 0.1439, 0.952, 0.5324], ["O", 0.4512, 0.0276, 0.9042], ["O", 0.3833, 0.4527, 0.713], ["Si", 0.398, 0.9258, 0.5793], ["O", 0.7449, 0.5335, 0.9563], ["Si", 0.9648, 0.4946, 0.7842], ["O", 0.9449, 0.1793, 0.7887], ["Si", 0.417, 0.5258, 0.8503], ["O", 0.7195, 0.1808, 0.7522], ["O", 0.0464, 0.1995, 0.6045], ["O", 0.3881, 0.2713, 0.7679], ["O", 0.4764, 0.8419, 0.6908], ["O", 0.1325, 0.7177, 0.8878], ["O", 0.8738, 0.1783, 0.5441], ["O", 0.4309, 0.3406, 0.5334], ["Si", 0.8404, 0.8669, 0.4861], ["O", 0.635, 0.1176, 0.5373], ["Nb", 0.4369, 0.1711, 0.6478], ["Si", 0.829, 0.2503, 0.8773], ["O", 0.8033, 0.7798, 0.6672], ["O", 0.5622, 0.4862, 0.5974], ["O", 0.0535, 0.2127, 0.9549], ["O", 0.3766, 0.8546, 0.4415], ["O", 0.9813, 0.6856, 0.7094], ["O", 0.584, 0.7221, 0.6301], ["O", 0.4508, 0.4876, 0.8985], ["O", 0.3629, 0.26, 0.9106], ["O", 0.976, 0.2317, 0.867], ["O", 0.8627, 0.7284, 0.5826], ["O", 0.2169, 0.6266, 0.7324], ["Si", 0.7447, 0.2124, 0.5218], ["O", 0.365, 0.8796, 0.9958], ["O", 0.5837, 0.4269, 0.7569], ["Si", 0.7986, 0.146, 0.7941], ["O", 0.6183, 0.6209, 0.438], ["O", 0.2864, 0.2876, 0.4689], ["O", 0.4206, 0.0453, 0.6098], ["O", 0.2022, 0.044, 0.756], ["O", 0.0724, 0.0919, 0.681], ["O", 0.7664, 0.0014, 0.8019], ["O", 0.0956, 0.0919, 0.538], ["Si", 0.2537, 0.7623, 0.8621], ["O", 0.5433, 0.8336, 0.9468], ["O", 0.6482, 0.0629, 0.6807], ["O", 0.6019, 0.8379, 0.7635], ["O", 0.375, 0.8181, 0.6134], ["Si", 0.7201, 0.7789, 0.8683], ["O", 0.5442, 0.5644, 0.8254], ["O", 0.7402, 0.6374, 0.7326], ["O", 0.3974, 0.3037, 0.6207], ["O", 0.618, 0.2036, 0.6201], ["O", 0.8079, 0.8847, 0.8875], ["Si", 0.4668, 0.3572, 0.7371], ["O", 0.1155, 0.8316, 0.7549], ["O", 0.7573, 0.8155, 0.4501], ["O", 0.5485, 0.9908, 0.4728], ["O", 0.5108, 0.0418, 0.743], ["Si", 0.3229, 0.2685, 0.8135], ["O", 0.2407, 0.4763, 0.5181], ["O", 0.1133, 0.1328, 0.4441], ["O", 0.8859, 0.3678, 0.9868], ["O", 0.1612, 0.5838, 0.9594], ["O", 0.0098, 0.7625, 0.9581], ["Si", 0.0922, 0.4795, 0.5194], ["Si", 0.0728, 0.3764, 0.7033], ["Nb", 0.7357, 0.7952, 0.6144], ["O", 0.6995, 0.34, 0.5433], ["Nb", 0.5513, 0.3447, 0.5753], ["O", 0.3226, 0.6399, 0.8444], ["O", 0.1875, 0.022, 0.9682], ["O", 0.3615, 0.8621, 0.7624], ["Si", 0.2819, 0.5482, 0.6953], ["O", 0.5212, 0.9065, 0.5519], ["O", 0.3606, 0.6386, 0.6654], ["Si", 0.11, 0.0894, 0.9324], ["O", 0.0269, 0.4964, 0.4751], ["O", 0.7407, 0.2081, 0.472], ["O", 0.3873, 0.1576, 0.8392], ["O", 0.5303, 0.2534, 0.7046], ["O", 0.8197, 0.4968, 0.7982], ["O", 0.2808, 0.9475, 0.5517], ["O", 0.1515, 0.2698, 0.7275], ["O", 0.1792, 0.2298, 0.8154], ["O", 0.8524, 0.128, 0.6454], ["Si", 0.8495, 0.9972, 0.918], ["Si", 0.6101, 0.1337, 0.723], ["O", 0.2055, 0.6775, 0.4639], ["O", 0.6371, 0.1261, 0.9892], ["Si", 0.7134, 0.0963, 0.6355], ["Si", 0.9904, 0.1803, 0.6496], ["Si", 0.0678, 0.6548, 0.9281], ["O", 0.8379, 0.85, 0.7449], ["O", 0.2221, 0.8678, 0.8264], ["Si", 0.9817, 0.7259, 0.5481], ["O", 0.0277, 0.629, 0.7869], ["O", 0.3472, 0.819, 0.8961], ["Si", 0.4855, 0.8941, 0.7381], ["Si", 0.3475, 0.3984, 0.4953], ["O", 0.0278, 0.4042, 0.8167], ["O", 0.474, 0.6704, 0.006], ["Si", 0.0356, 0.2567, 0.8212], ["O", 0.9278, 0.9779, 0.4707], ["O", 0.7526, 0.2267, 0.8336], ["O", 0.0463, 0.5927, 0.55], ["O", 0.8735, 0.3682, 0.4358], ["Si", 0.0879, 0.6908, 0.7451], ["O", 0.9152, 0.7508, 0.5044], ["O", 0.0651, 0.8471, 0.5581], ["O", 0.7993, 0.3897, 0.8925], ["O", 0.5799, 0.8313, 0.8695], ["O", 0.4437, 0.4755, 0.4674], ["Si", 0.1824, 0.1282, 0.714], ["Si", 0.4479, 0.7514, 0.6506], ["O", 0.7948, 0.1347, 0.9073], ["Si", 0.3529, 0.1293, 0.8878], ["O", 0.3489, 0.4055, 0.831], ["Si", 0.0177, 0.2079, 0.5542], ["Si", 0.608, 0.9807, 0.5183], ["O", 0.7412, 0.9125, 0.5215], ["Si", 0.48, 0.8802, 0.9039], ["O", 0.1678, 0.4659, 0.678], ["O", 0.7501, 0.7606, 0.8174], ["O", 0.9973, 0.0047, 0.9166], ["O", 0.9873, 0.4457, 0.7373], ["Si", 0.2257, 0.9064, 0.7765], ["Si", 0.4237, 0.378, 0.9323], ["Nb", 0.6677, 0.561, 0.7822], ["O", 0.9577, 0.5639, 0.9136], ["O", 0.1501, 0.9283, 0.4833], ["O", 0.208, 0.0966, 0.8939], ["O", 0.8013, 0.9613, 0.9641], ["O", 0.0516, 0.3446, 0.5388], ["O", 0.7122, 0.966, 0.6106], ["Si", 0.8408, 0.7328, 0.7132], ["O", 0.5412, 0.3226, 0.9566], ["Si", 0.7385, 0.8683, 0.7817]]}, "structure_after_r2scan": {"lattice_angstrom": [[10.88, 0.0, 0.0], [0.0, 10.88, 0.0], [0.0, 0.0, 32.033]], "sites_fractional": [["Si", 0.067, 0.9892, 0.4448], ["Si", 0.2262, 0.2236, 0.4257], ["Si", 0.9829, 0.4695, 0.4275], ["Si", 0.2662, 0.7527, 0.4257], ["Si", 0.4797, 0.9532, 0.4272], ["Si", 0.7779, 0.2597, 0.4228], ["Si", 0.5122, 0.5184, 0.4227], ["Si", 0.7149, 0.7158, 0.4145], ["Si", 0.126, 0.3703, 0.3837], ["Si", 0.3766, 0.1134, 0.3879], ["Si", 0.1235, 0.8761, 0.3839], ["Si", 0.3728, 0.6218, 0.379], ["Si", 0.6235, 0.367, 0.3837], ["Si", 0.8774, 0.1162, 0.3801], ["Si", 0.6146, 0.8668, 0.3775], ["Si", 0.8797, 0.6146, 0.3841], ["Si", 0.9995, 0.2476, 0.3399], ["Si", 0.2498, 0.9994, 0.3412], ["Si", 0.9978, 0.749, 0.3418], ["Si", 0.2462, 0.4953, 0.3397], ["Si", 0.4956, 0.2434, 0.342], ["Si", 0.7471, 0.9965, 0.3394], ["Si", 0.4928, 0.7451, 0.3362], ["Si", 0.7492, 0.4951, 0.3405], ["Si", 0.125, 0.125, 0.2972], ["Si", 0.375, 0.375, 0.2972], ["Si", 0.125, 0.625, 0.2972], ["Si", 0.375, 0.875, 0.2972], ["Si", 0.625, 0.125, 0.2972], ["Si", 0.875, 0.375, 0.2972], ["Si", 0.625, 0.625, 0.2972], ["Si", 0.875, 0.875, 0.2972], ["Si", 0.0, 0.0, 0.2547], ["Si", 0.25, 0.25, 0.2547], ["Si", 0.0, 0.5, 0.2547], ["Si", 0.25, 0.75, 0.2547], ["Si", 0.5, 0.0, 0.2547], ["Si", 0.75, 0.25, 0.2547], ["Si", 0.5, 0.5, 0.2547], ["Si", 0.75, 0.75, 0.2547], ["Si", 0.125, 0.375, 0.2123], ["Si", 0.375, 0.125, 0.2123], ["Si", 0.125, 0.875, 0.2123], ["Si", 0.375, 0.625, 0.2123], ["Si", 0.625, 0.375, 0.2123], ["Si", 0.875, 0.125, 0.2123], ["Si", 0.625, 0.875, 0.2123], ["Si", 0.875, 0.625, 0.2123], ["Si", 0.0, 0.25, 0.1698], ["Si", 0.25, 0.0, 0.1698], ["Si", 0.0, 0.75, 0.1698], ["Si", 0.25, 0.5, 0.1698], ["Si", 0.5, 0.25, 0.1698], ["Si", 0.75, 0.0, 0.1698], ["Si", 0.5, 0.75, 0.1698], ["Si", 0.75, 0.5, 0.1698], ["Si", 0.125, 0.125, 0.1274], ["Si", 0.375, 0.375, 0.1274], ["Si", 0.125, 0.625, 0.1274], ["Si", 0.375, 0.875, 0.1274], ["Si", 0.625, 0.125, 0.1274], ["Si", 0.875, 0.375, 0.1274], ["Si", 0.625, 0.625, 0.1274], ["Si", 0.875, 0.875, 0.1274], ["Si", 0.0015, 0.9998, 0.0858], ["Si", 0.2499, 0.2546, 0.0834], ["Si", 0.9993, 0.502, 0.085], ["Si", 0.2566, 0.744, 0.0849], ["Si", 0.4972, 0.0067, 0.0846], ["Si", 0.7577, 0.2475, 0.0858], ["Si", 0.5001, 0.4986, 0.0843], ["Si", 0.7488, 0.7486, 0.0838], ["Si", 0.123, 0.3809, 0.0412], ["Si", 0.3793, 0.1387, 0.0397], ["Si", 0.1227, 0.8672, 0.0469], ["Si", 0.3711, 0.6135, 0.0389], ["Si", 0.6415, 0.3818, 0.0452], ["Si", 0.8847, 0.1261, 0.0415], ["Si", 0.6297, 0.8866, 0.0433], ["Si", 0.8832, 0.632, 0.0416], ["Si", 0.9897, 0.2697, 0.999], ["Si", 0.2605, 0.9824, 0.0087], ["Si", 0.9574, 0.8043, 0.0054], ["Si", 0.2296, 0.5117, 0.9953], ["Si", 0.543, 0.2457, 0.0018], ["Si", 0.7348, 0.0289, 0.0026], ["Si", 0.4938, 0.8141, 0.9934], ["Si", 0.7879, 0.4792, 0.0011], ["Si", 0.8123, 0.539, 0.9111], ["O", 0.7465, 0.6522, 0.8852], ["O", 0.3084, 0.4269, 0.963], ["O", 0.3118, 0.1387, 0.6838], ["O", 0.994, 0.3261, 0.6667], ["Si", 0.1532, 0.9591, 0.5308], ["O", 0.4511, 0.0312, 0.9034], ["O", 0.3871, 0.4715, 0.7167], ["Si", 0.4034, 0.9399, 0.5794], ["O", 0.7443, 0.5375, 0.9559], ["Si", 0.9704, 0.505, 0.781], ["O", 0.947, 0.1872, 0.7859], ["Si", 0.4136, 0.5322, 0.8503], ["O", 0.7243, 0.1846, 0.7478], ["O", 0.0275, 0.1846, 0.603], ["O", 0.3872, 0.2788, 0.7676], ["O", 0.4723, 0.8527, 0.6912], ["O", 0.1307, 0.725, 0.8894], ["O", 0.8737, 0.1821, 0.5384], ["O", 0.4331, 0.3407, 0.5317], ["Si", 0.8443, 0.8666, 0.4853], ["O", 0.6348, 0.1197, 0.534], ["Nb", 0.4453, 0.1863, 0.6473], ["Si", 0.8267, 0.2649, 0.8735], ["O", 0.7991, 0.7893, 0.6663], ["O", 0.5699, 0.5073, 0.5881], ["O", 0.0539, 0.2208, 0.9549], ["O", 0.3764, 0.8507, 0.4393], ["O", 0.9791, 0.6988, 0.7076], ["O", 0.5835, 0.7412, 0.6287], ["O", 0.4473, 0.4948, 0.8984], ["O", 0.371, 0.2656, 0.9082], ["O", 0.9739, 0.2478, 0.8637], ["O", 0.8773, 0.7431, 0.5833], ["O", 0.2175, 0.6464, 0.7283], ["Si", 0.7414, 0.2157, 0.5184], ["O", 0.3625, 0.8842, 0.9918], ["O", 0.5875, 0.4318, 0.7599], ["Si", 0.8, 0.156, 0.7911], ["O", 0.6184, 0.618, 0.4364], ["O", 0.2865, 0.2836, 0.4681], ["O", 0.4301, 0.0632, 0.6065], ["O", 0.2081, 0.0534, 0.7547], ["O", 0.0732, 0.1003, 0.6814], ["O", 0.7653, 0.0126, 0.8004], ["O", 0.0974, 0.097, 0.5351], ["Si", 0.249, 0.7661, 0.862], ["O", 0.5425, 0.8331, 0.9455], ["O", 0.6258, 0.0815, 0.6763], ["O", 0.6022, 0.8501, 0.7623], ["O", 0.3726, 0.8353, 0.6138], ["Si", 0.7217, 0.7886, 0.8674], ["O", 0.5392, 0.5746, 0.8256], ["O", 0.7401, 0.6464, 0.7324], ["O", 0.4115, 0.3218, 0.6196], ["O", 0.6305, 0.2233, 0.6165], ["O", 0.8113, 0.8976, 0.8826], ["Si", 0.4691, 0.3708, 0.7396], ["O", 0.1155, 0.8462, 0.7524], ["O", 0.7597, 0.8078, 0.4509], ["O", 0.5489, 0.9852, 0.472], ["O", 0.5093, 0.0534, 0.7426], ["Si", 0.3233, 0.2728, 0.8134], ["O", 0.2406, 0.475, 0.516], ["O", 0.1122, 0.1327, 0.4404], ["O", 0.8844, 0.3707, 0.9853], ["O", 0.1515, 0.5998, 0.963], ["O", 0.9909, 0.7749, 0.9552], ["Si", 0.0927, 0.4801, 0.5198], ["Si", 0.0824, 0.3875, 0.7009], ["Nb", 0.739, 0.8075, 0.6119], ["O", 0.6984, 0.3454, 0.5383], ["Nb", 0.5554, 0.3584, 0.5733], ["O", 0.3139, 0.6421, 0.8436], ["O", 0.1814, 0.0234, 0.9681], ["O", 0.362, 0.8717, 0.7632], ["Si", 0.2889, 0.5619, 0.6946], ["O", 0.5256, 0.9086, 0.5519], ["O", 0.3683, 0.6465, 0.6631], ["Si", 0.108, 0.0963, 0.9329], ["O", 0.0236, 0.4925, 0.4757], ["O", 0.7351, 0.2073, 0.4684], ["O", 0.3848, 0.1586, 0.8383], ["O", 0.5286, 0.2694, 0.7053], ["O", 0.8281, 0.5061, 0.7954], ["O", 0.2912, 0.962, 0.5487], ["O", 0.1567, 0.2797, 0.7257], ["O", 0.1795, 0.2332, 0.8142], ["O", 0.8452, 0.144, 0.6536], ["Si", 0.8448, 0.0105, 0.9143], ["Si", 0.6052, 0.1463, 0.7217], ["O", 0.1968, 0.6742, 0.4584], ["O", 0.632, 0.1323, 0.9876], ["Si", 0.7136, 0.1109, 0.6348], ["Si", 0.9877, 0.1856, 0.6508], ["Si", 0.0603, 0.6672, 0.9301], ["O", 0.8368, 0.8606, 0.7439], ["O", 0.2162, 0.87, 0.8253], ["Si", 0.9904, 0.7329, 0.5485], ["O", 0.0336, 0.6394, 0.7842], ["O", 0.3487, 0.8239, 0.8934], ["Si", 0.4843, 0.9058, 0.7382], ["Si", 0.348, 0.3955, 0.4942], ["O", 0.0385, 0.4126, 0.8115], ["O", 0.4667, 0.6701, 0.0027], ["Si", 0.0369, 0.2662, 0.8184], ["O", 0.9292, 0.9761, 0.4666], ["O", 0.7535, 0.2428, 0.8288], ["O", 0.052, 0.5972, 0.5493], ["O", 0.8752, 0.3667, 0.4342], ["Si", 0.0872, 0.7055, 0.7424], ["O", 0.9255, 0.7568, 0.5042], ["O", 0.0807, 0.8507, 0.5566], ["O", 0.7946, 0.4025, 0.8893], ["O", 0.5814, 0.8406, 0.8684], ["O", 0.4405, 0.4726, 0.4646], ["Si", 0.1879, 0.1376, 0.7127], ["Si", 0.4497, 0.7657, 0.6498], ["O", 0.7906, 0.1467, 0.9016], ["Si", 0.3532, 0.1337, 0.8875], ["O", 0.349, 0.4099, 0.8308], ["Si", 0.0143, 0.2078, 0.5531], ["Si", 0.6102, 0.9808, 0.5176], ["O", 0.7454, 0.9152, 0.5201], ["Si", 0.4804, 0.8841, 0.9033], ["O", 0.18, 0.4753, 0.6762], ["O", 0.7485, 0.7686, 0.8162], ["O", 0.9926, 0.0194, 0.9149], ["O", 0.9941, 0.4583, 0.7334], ["Si", 0.2252, 0.9156, 0.7762], ["Si", 0.4165, 0.3858, 0.9323], ["Nb", 0.6709, 0.574, 0.7844], ["O", 0.9583, 0.5688, 0.9129], ["O", 0.1557, 0.9319, 0.4815], ["O", 0.2078, 0.1055, 0.8948], ["O", 0.7826, 0.9746, 0.9577], ["O", 0.0528, 0.3473, 0.5413], ["O", 0.7204, 0.9839, 0.6091], ["Si", 0.8369, 0.7429, 0.7121], ["O", 0.529, 0.3358, 0.9602], ["Si", 0.7386, 0.8782, 0.7809]]}, "definitions": "The barrier for holes is the channel's valence edge less the insulator's, and that for electrons is the insulator's conduction edge less the channel's. By our own rule, the glass's valence edge passes over one filled level for every 20 anions, which in oxides usually puts it 0.2 to 0.7 eV under the highest, and with nitrogen can put it further. Its conduction edge passes over up to as many empty levels that are spread over fewer than ten atoms.", "run_times": ["r²SCAN and HSE06 on the channel's crystal in our DFT code (8 atoms): 26 s on 16 vCPUs (Intel Xeon).", "melt, quench and vibrations of the glass with PET-MAD, 6 runs (113 atoms): 2,603 to 3,051 s each on 4 vCPUs (AMD EPYC).", "r²SCAN relaxation of the glass in our DFT code, 6 runs (113 atoms): 96 to 999 s each on 16 vCPUs (AMD EPYC, Intel Xeon).", "levels of the glass in our DFT code, once with HSE06 and twice with dielectric-dependent PBE0, 6 runs (113 atoms): 192 to 512 s each on 16 vCPUs (AMD EPYC, Intel Xeon).", "melt and quench of the insulator on the channel with PET-MAD, 10 runs (229 atoms): 952 to 2,413 s each on 16 vCPUs (AMD EPYC).", "r²SCAN relaxation of the stack in our DFT code, 10 runs (229 atoms): 85 to 433 s each on 16 vCPUs (AMD EPYC, Intel Xeon)."]}